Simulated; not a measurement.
{"formula": "Sc3Mg3In2", "space_group": "Pmmm", "property": "orbital make-up of the electronic states", "method": {"name": "r²SCAN, with Löwdin's projections of the states", "program": "our DFT code", "known_error": "In our tests on 61 crystals, our DFT code and VASP agreed within 0.05 eV on a centre and 1 point on a share nine times in ten, but another choice of orbitals often changes a share by 10 to 60% of itself, and typically moves a centre by 0.1 eV, or by 0.3 for an early metal's d and 0.7 for a metal's p."}, "notes": ["Our DFT code projects the states on free atoms' orbitals, made orthogonal by Löwdin's method, and our own script averages over energy, so counts and shares are approximate.", "A shell's centre is the mean energy of the middle 80% of its filled states, over all its element's atoms, and its marks are the means around their 10% and 90% points. Its count includes its share of the bonds, so a formally empty shell has one too.", "Energies are from the Fermi level, and states are counted down to −17 eV. A shell may have gaps between its marks, so its centre is a mean and needn't be a level. Weight in a distant band can pull a mark far out, and the centre too.", "Densities of states are of both spins, and are converged to about 5%, except beside narrow peaks and in dips. Those at the Fermi level are averaged over about 0.1 eV, so beside a steep edge they take in its tail.", "The rest of the states lies in shells that aren't named, such as most elements' outer s, or in no orbital, as between the atoms. Most metals' empty p shells aren't projected on, so their neighbours' counts and shares take in part of that weight.", "The d shell of Sc is wide enough to take in part of the neighbours' states, so its weight in the filled states and at the Fermi level can be too high.", "These states are calculated without spin–orbit coupling, which would split In 5p."], "caution": "The crystal's structure or ground state is in some doubt; see the notes after the results.", "values": {"filled_shells": {"Sc 3d": {"electrons_per_atom": 2.0, "centre_eV": -1.17, "lower_mark_eV": -3.7, "upper_mark_eV": -0.2}, "In 5s": {"electrons_per_atom": 1.4, "centre_eV": -5.74, "lower_mark_eV": -7.2, "upper_mark_eV": -2.8}, "In 5p": {"electrons_per_atom": 3.2, "centre_eV": -2.09, "lower_mark_eV": -4.5, "upper_mark_eV": -0.5}}, "states_at_the_fermi_level_per_eV_per_atom": 0.63, "mean_states_per_eV_per_atom_in_ranges_from_the_fermi_level": {"−1.5 to 0 eV": 0.68, "−0.3 to 0 eV": 0.67, "0 to 0.3 eV": 0.51, "0 to 1.5 eV": 0.74}, "shares_at_the_fermi_level_percent": {"Sc 3d": 67, "In 5p": 18, "the rest": 14}, "states_at_the_fermi_level_per_eV_per_atom_of_its_element": {"Sc 3d": 1.13, "In 5s": 0.011, "In 5p": 0.45}}, "structure": {"cell": {"a": 4.566, "b": 4.656, "c": 8.382}, "sites": [["Sc", "1a", 0, 0, 0], ["Sc", "1c", 0, 0, 0.5], ["Sc", "1f", 0.5, 0.5, 0], ["Mg", "1h", 0.5, 0.5, 0.5], ["Mg", "2r", 0, 0.5, 0.2544], ["In", "2s", 0.5, 0, 0.2507]], "relaxed_in": "r²SCAN", "starting_structure": "a calculated one from the Alexandria database"}, "ground_state": {"method": "r²SCAN", "program": "our DFT code", "energy_above_hull_meV_per_atom": 26, "magnetic_order": "ferromagnetic", "kind_of_order_is_decided_in_this_method": false}, "notes_on_the_results": {"notes": ["Within 1.5 eV of the Fermi level the density of states, per eV and atom and averaged over about 0.1 eV, is highest (1.21) at +0.90 eV. Within 1.5 eV of the Fermi level it is lowest (0.39) at +0.35 eV.", "The remaining notes are on the crystal's structure and ground state.", "The magnetic order is undecided, since the lowest states are too close to rank with confidence. DFT often gives a metal weak moments that the real one lacks, so this one's may not be real."]}, "run_times": {"this_property": ["Our DFT code, r²SCAN single point with density of states (8 atoms, 320 k-points, 1,680-point k-mesh for the density of states, spin-polarised): 51 s on 16 vCPUs (AMD EPYC)."]}}